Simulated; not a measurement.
{"step": "H in the O vacancy + H on a nearby anion → the vacancy + H₂, in a cell of charge +2", "site": "a vacancy of O", "place": "1.5 Å into the amorphous SiO₂ from interface 1, amorphous HfO₂ under amorphous SiO₂", "stack": "amorphous HfO₂ on amorphous SiO₂", "series": ["the reactions of one O vacancy (at O44, a vacancy of O) in a stack of amorphous HfO₂ on amorphous SiO₂, by the reagent", "the step H in the O vacancy + H on a nearby anion → the vacancy + H₂, in a cell of charge +2, at the O vacancy of amorphous SiO₂ in a stack of amorphous HfO₂ on amorphous SiO₂, by its depth at interface 1, amorphous HfO₂ under amorphous SiO₂"], "model": "The clean cell has 225 atoms and is 11.0 × 11.0 Å in the plane. It repeats 12 Å of amorphous HfO₂ and 12 Å of amorphous SiO₂, with no vacuum. The periodic stack has 12 Å of amorphous HfO₂ and 12 Å of amorphous SiO₂, with two abrupt interfaces and no hydrogen. Both glasses were melted and quenched together, with walls to keep their cations from mixing, on the learned potential NEP89, and then annealed on the learned potential PET-MAD, while a restraint kept the layers from polarising along the normal. This one was chosen from 12 that r²SCAN relaxed, by their energies, gaps, built-in fields and odd coordinations. r²SCAN aged it by keeping whichever of 441 local disturbances lowered it, and relaxed its atoms and its period at a fixed area. It is one model of many possible local structures.", "method": "Plane-wave PAW DFT in our DFT code, with waves that fade out about a cutoff of 510 eV and end at 561, the one k-point (¼, ¼, ¼) and 0.01 eV of Gaussian smearing. A model of springs sketched routes for this step, with its possible partners and the sides from which they meet. A learned potential followed those, and proposed 4 routes. The meta-GGA r²SCAN took a single point at each one's top, and relaxed the ends of each, with all atoms free in a fixed lattice. It ran a climbing-image nudged elastic band of five inner images on 2 of them, and the one with about the lowest top is given, with a preference for the named bonds and for low ends. The screened hybrid HSE06 then relaxed that route's ends and band again. The values in the double range-separated hybrid HISS are single points on HSE06's structures. A charge's periodic images are removed by this study's own solution of Komsa and Pasquarello's model for layered dielectrics. A band edge is the bulk's in the same functional, lined up by the potential in its layer. Every functional's start, top and end were solved with a search for lower electronic states. This is one step at one site of one model, and another mechanism can be lower. The energies have no vibrations, tunnelling or temperature.", "known_errors": "Against 10 measured activation energies of H₂'s reaction with dangling bonds and of the H's loss, with zero-point terms, HSE06 was 0.35 eV off on average (16% of their size). That missed our marks, but beat predicting no change between like cases. The others' mean misses were: HISS 0.36 eV (17%), r²SCAN 0.39 eV (18%). At the Si and Ge of a channel, its barriers counted from H₂ in the gas were on average 0.33 eV too low (21%), and its energies to free an H atom 0.48 eV too high (18%). Some of the measured barriers count from H₂ dissolved in the oxide, which could move that first error by 0.1 eV (6%) either way. Those are all in Si, SiGe, SiC or SiO₂, and no other material's, passivant's or step's energy was checked. In 162 cases drawn at random, a wider search from another seed found a top over 0.1 eV lower in r²SCAN for 11, by up to 1.05 eV (65% of its barrier). In 124 cases, VASP's r²SCAN barrier on the same structures differed by 0.01 eV on average (0.9%).", "notes": ["In HSE06 the path passes a well of at least 0.84 eV, so it is more than one step, and only one of its tops was climbed.", "In r²SCAN the path passes a well of at least 0.75 eV, so it is more than one step, and only one of its tops was climbed.", "In r²SCAN another route's start, with the reactants placed otherwise, lies 0.21 eV under this one's, so the barrier from there is that much higher."], "conventions": "The reaction energy is the end's less the start's. Each is this route's own local minimum, with the reactants or the products side by side, and their lowest form can lie well under it. Atoms keep their numbers in the clean stack, but for added ones and the site's own H, which follow those, and z runs across the layers. Each near atom is given in one periodic image, so a bond may cross the cell's edge. An IAO charge is an atom's charge in our DFT code's intrinsic atomic orbitals. This thin cell's gap is wider than the bulk's, so it can hold a carrier on atoms that it would leave in a thick layer.", "bonds_in_HSE06": {"broken": ["Hf36–H226", "Si154–H226", "O207–H227"], "formed": ["O72–Si154", "H226–H227"]}, "barrier_eV": {"HSE06": 1.17, "HISS": 1.25, "r²SCAN": 1.12}, "reverse_barrier_eV": {"HSE06": 1.32, "HISS": 1.4, "r²SCAN": 1.36}, "reaction_energy_eV": {"HSE06": -0.15, "HISS": -0.16, "r²SCAN": -0.24}, "agreement_of_the_functionals": {"spread_of_the_barrier": "0.13 eV, or 11% of HSE06's barrier", "all_give_the_reaction_energy_one_sign": true}, "paths": {"HSE06": {"distance_along_it_angstrom": [0.0, 2.2, 4.04, 6.13, 7.7, 9.88, 11.47], "uncorrected_energy_eV": [0.0, 0.62, 1.2, 0.5, -0.03, 0.81, -0.07], "lengths_angstrom": {"Hf36–H226": [2.2, 2.34, 3.02, 3.39, 3.06, 2.92, 2.6], "O72–Si154": [3.65, 3.59, 3.57, 3.67, 3.71, 2.32, 1.72], "Si154–H226": [1.52, 1.5, 1.64, 2.5, 3.11, 3.6, 4.04], "O207–H227": [0.98, 0.97, 1.38, 2.18, 2.66, 2.91, 2.69], "H226–H227": [3.16, 1.82, 0.88, 0.74, 0.74, 0.75, 0.75]}}, "r²SCAN": {"distance_along_it_angstrom": [0.0, 1.84, 3.77, 6.63, 7.94, 9.63, 10.88], "uncorrected_energy_eV": [0.0, 0.33, 1.16, 0.01, 0.76, -0.11, -0.17], "lengths_angstrom": {"Hf36–H226": [2.2, 2.32, 2.96, 3.34, 2.97, 2.86, 2.55], "O72–Si154": [3.63, 3.6, 3.47, 3.69, 3.13, 1.74, 1.72], "Si154–H226": [1.51, 1.49, 1.64, 2.85, 3.15, 3.97, 3.47], "O207–H227": [0.99, 0.99, 1.39, 2.47, 2.62, 2.86, 2.65], "H226–H227": [3.17, 2.21, 0.89, 0.74, 0.74, 0.74, 0.75]}}}, "hydrogen's_vibrations_in_r²SCAN": {"moving_atoms_with_all_others_held": ["H226", "H227"], "harmonic_modes_per_cm": {"start": [512, 919, 1134, 1236, 2012, 3253], "top": ["449i", 606, 1145, 1277, 1624, 2555], "end": [159, 289, 312, 387, 630, 4292]}, "zero_point_energy_to_add_eV": {"barrier": {"H": -0.115, "D": -0.082}, "reverse_barrier": {"H": 0.071, "D": 0.05}, "reaction_energy": {"H": -0.186, "D": -0.131}}}, "rates": {"about": "Estimates as (kT/h) exp(−barrier/kT), with any zero-point term above, and with no entropy or tunnelling. They are for atoms that already lie as at that end, so the supply of a reactant isn't in them. A barrier under 0.15 eV has none, nor has a path with no top between its ends, or an end that is held or that lies over a dip. The isotope ratio is from the harmonic partition functions of the modes above. An error of 0.1 eV is a factor of 18 at 125 °C, and of 6 at 400 °C.", "forward at 125 °C": {"log10_per_second": {"HSE06": -0.4, "HISS": -1.4, "r²SCAN": 0.2}, "spread_in_decades": 1.6, "rate_over_that_with_D_for_every_moving_H": 2.9}, "forward at 400 °C": {"log10_per_second": {"HSE06": 5.2, "HISS": 4.6, "r²SCAN": 5.6}, "spread_in_decades": 1.0, "rate_over_that_with_D_for_every_moving_H": 2.0}, "reverse at 125 °C": {"log10_per_second": {"HSE06": -4.7, "HISS": -5.7, "r²SCAN": -5.2}, "spread_in_decades": 1.0, "rate_over_that_with_D_for_every_moving_H": 1.2}, "reverse at 400 °C": {"log10_per_second": {"HSE06": 2.7, "HISS": 2.1, "r²SCAN": 2.4}, "spread_in_decades": 0.6, "rate_over_that_with_D_for_every_moving_H": 1.5}}, "electrons_in_HSE06": {"gap of amorphous HfO₂, eV": 5.55, "start": {"iao_charges": {"H226": -0.19, "H227": 0.4, "Si154": 1.61, "Hf36": 1.54, "O207": -0.8}, "localised orbitals over the valence edge of amorphous HfO₂": [{"eV": 4.95, "spin": "both", "filling": 0.0, "largest_shares": {"Hf36": 0.37, "Hf40": 0.07, "O114": 0.07}}]}, "top": {"iao_charges": {"H226": -0.01, "H227": 0.19, "Si154": 1.72, "Hf36": 1.54, "O207": -0.84}}, "end": {"iao_charges": {"H226": 0.02, "H227": 0.02, "Si154": 1.79, "Hf36": 1.58, "O207": -0.86}}}, "ends_in_HSE06": {"start": [{"atom": "H226", "bonds_angstrom": {"Si154": 1.516, "Hf36": 2.197}, "bond_angles_degrees": [98.6]}, {"atom": "H227", "bonds_angstrom": {"O207": 0.981}}, {"atom": "Si154", "bonds_angstrom": {"H226": 1.516, "O206": 1.568, "O197": 1.584, "O162": 1.625}, "bond_angles_degrees": [101.2, 105.3, 110.0, 110.5, 113.7, 115.1]}, {"atom": "Hf36", "bonds_angstrom": {"O210": 1.872, "O177": 2.0, "O114": 2.032, "H226": 2.197, "O162": 2.237, "O207": 2.299}}, {"atom": "O207", "bonds_angstrom": {"H227": 0.981, "Si136": 1.704, "Hf36": 2.299}, "bond_angles_degrees": [107.6, 119.8, 132.6]}], "end": [{"atom": "H226", "bonds_angstrom": {"H227": 0.752}}, {"atom": "H227", "bonds_angstrom": {"H226": 0.752}}, {"atom": "Si154", "bonds_angstrom": {"O197": 1.584, "O206": 1.6, "O162": 1.622, "O72": 1.718}, "bond_angles_degrees": [97.4, 107.1, 108.3, 110.8, 113.8, 119.2]}, {"atom": "Hf36", "bonds_angstrom": {"O210": 1.925, "O207": 1.985, "O114": 2.043, "O177": 2.076, "O162": 2.217}}, {"atom": "O207", "bonds_angstrom": {"Si136": 1.625, "Hf36": 1.985}, "bond_angles_degrees": [148.5]}]}, "near_atoms_in_HSE06_angstrom": {"start": {"H227": [1.31, 2.45, -0.43], "H226": [-0.02, -0.41, -0.32], "O207": [0.43, 2.02, -0.47], "Si154": [1.47, -0.7, -0.27], "Si136": [-0.43, 2.48, 0.93], "Hf36": [-0.09, 0.65, -2.24], "O162": [1.95, -0.07, -1.69], "O197": [2.15, 0.08, 0.92], "O173": [0.1, 1.78, 2.25], "O206": [1.59, -2.26, -0.21], "O110": [-0.18, -0.8, 2.82], "O88": [-1.93, 1.98, 0.6], "O210": [-0.58, -1.05, -2.86], "O48": [-0.15, 4.05, 0.96], "O200": [-2.28, -2.28, 2.12], "Si151": [2.89, -0.23, 2.35], "O179": [-3.54, 0.3, -1.61], "O177": [-1.54, 1.68, -3.16], "O114": [1.01, 1.63, -3.63], "O192": [-4.05, -1.23, 0.53], "Si129": [1.8, -3.82, 0.14], "O217": [2.65, -1.76, 2.72], "Hf24": [3.83, -0.38, -2.74], "Hf40": [2.35, 3.13, -2.87], "O46": [2.79, 3.62, -0.96], "O191": [3.46, -2.46, -2.84], "O49": [4.49, 2.44, 0.55], "O72": [5.0, -0.49, -1.17], "Si125": [3.77, 3.87, 0.33], "O185": [2.99, 4.17, 1.73], "Hf25": [-0.53, 2.63, -4.89], "O209": [-0.07, 5.21, -1.47], "O58": [4.67, -3.41, -0.68]}, "top, those over 0.1 Å from the start": {"H227": [0.0, 0.0, 0.0], "H226": [-0.01, -0.85, 0.22], "O207": [-0.04, 1.29, -0.5], "Si154": [1.55, -0.97, -0.27], "Si136": [-0.54, 2.24, 0.74], "Hf36": [-0.1, 0.64, -2.41], "O162": [1.86, -0.25, -1.66], "O197": [2.33, -0.35, 0.93], "O173": [0.1, 1.77, 2.12], "O206": [1.26, -2.51, -0.32], "O88": [-2.11, 1.94, 0.8], "O210": [-0.7, -1.1, -2.76], "O48": [-0.1, 3.72, 0.34], "Si151": [2.97, -0.27, 2.43], "O177": [-1.57, 1.68, -3.26], "O114": [1.04, 1.64, -3.74], "Si129": [1.82, -3.95, 0.2], "O217": [2.83, -1.68, 3.13], "O46": [2.9, 3.76, -1.04], "O185": [3.04, 4.33, 1.72], "O209": [-0.04, 5.64, -1.56], "O58": [4.78, -3.4, -0.69]}, "end, those over 0.1 Å from the start": {"H227": [-1.52, -0.18, -0.14], "H226": [-1.32, -0.83, -0.47], "O207": [0.27, 1.75, -0.68], "Si154": [2.72, -0.75, -0.41], "Si136": [-0.35, 2.42, 0.67], "Hf36": [0.04, 0.52, -2.22], "O162": [2.11, -0.12, -1.78], "O197": [2.47, 0.16, 0.87], "O173": [0.17, 1.79, 2.05], "O206": [1.99, -2.15, -0.17], "O210": [-0.58, -1.24, -2.7], "O48": [-0.03, 4.01, 0.65], "O200": [-2.37, -2.16, 2.09], "Si151": [2.99, -0.13, 2.4], "O179": [-4.28, 0.4, -1.53], "O177": [-1.58, 1.46, -3.13], "O114": [1.01, 1.5, -3.73], "O192": [-4.33, -1.27, 0.55], "Si129": [1.92, -3.74, 0.19], "O217": [2.76, -1.67, 2.73], "Hf24": [3.9, -0.45, -3.02], "Hf40": [2.32, 3.03, -2.82], "O46": [2.98, 3.68, -1.07], "O72": [4.37, -0.72, -0.86], "Hf25": [-0.58, 2.56, -4.84], "O209": [-0.03, 5.52, -1.56]}}, "other_routes_in_r²SCAN": ["Its top lies 0.19 eV over the given one's."], "run_times": ["r²SCAN relaxation in our DFT code (225 atoms): 109 s on 16 vCPUs (AMD EPYC).", "r²SCAN single point with a search for lower states in our DFT code, 4 runs (225 to 226 atoms): 203 to 375 s each on 16 vCPUs (AMD EPYC, Intel Xeon 6975P-C).", "sketches of the reaction's routes from a model of springs: 4 s on 2 vCPUs (AMD EPYC).", "searches for saddles and their ends with a learned potential, and not DFT (226 atoms): 92 s on one shared H100.", "r²SCAN single point in our DFT code, 4 runs (226 atoms): 50 to 104 s each on 16 vCPUs (AMD EPYC 9R45, Intel Xeon 6975P-C, Intel Xeon Platinum 8488C).", "r²SCAN relaxation of a reaction's end in our DFT code, 8 runs (226 atoms): 272 to 593 s each on 16 vCPUs (Intel Xeon).", "r²SCAN elastic band in our DFT code, 2 runs (226 atoms): 1,374 to 4,709 s each on 16 vCPUs (AMD EPYC 9755, AMD EPYC 9R45).", "HSE06 relaxation in our DFT code (225 atoms): 633 s on 16 vCPUs (AMD EPYC).", "HSE06 single point with a search for lower states in our DFT code (225 atoms): 48 s on one H200.", "HSE06 relaxation of a reaction's end in our DFT code (226 atoms): 946 s on 16 vCPUs (Intel Xeon).", "HSE06 relaxation of a reaction's end in our DFT code (226 atoms): 27 s on one H100.", "HSE06 elastic band in our DFT code (226 atoms): 206 s on one H100.", "HSE06 single point with a search for lower states in our DFT code, 3 runs (226 atoms): 48 s each on one H100.", "HISS single point with a search for lower states in our DFT code, 3 runs (226 atoms): 64 to 65 s each on one H100.", "HISS single point with a search for lower states in our DFT code (225 atoms): 75 s on one H200.", "r²SCAN displacements of hydrogen in our DFT code, 3 runs (226 atoms): 379 to 641 s each on 16 vCPUs (AMD EPYC, Intel Xeon, Intel Xeon 6975P-C)."]}